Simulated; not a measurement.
{"formula": "SrSnO3", "space_group": "Cmcm", "property": "point defect", "of": {"defect": "N on O's site", "site": ["O", "8f", 0, 0.3748, 0.5489]}, "method": {"name": "HSE06 supercell at one k-point, with the atoms held where r²SCAN left them after a search in PBEsol, and corrected for its size", "program": "VASP 6.6.1, with our DFT code for the band gap and the permittivities, and pydefect 0.10.1 for the correction"}, "notes": ["VASP then ran HSE06 on three of the defect's structures and on the perfect cell, with the atoms held. Those are the states that were stable in r²SCAN or might become so, and the hybrid hasn't tested any other charge. The valence-band top is the perfect cell's highest level, moved by r²SCAN's step from its k-point to the true top, and the gap of 4.1 eV is HSE06's by our DFT code. These values leave out spin–orbit coupling, which hardly changes the ground state's gap.", "Only the nearest neighbours are listed, so longer bonds may be left out.", "The remaining notes are on the crystal's structure and ground state.", "The gap in r²SCAN is typically 20 to 30% too narrow, by our tests."], "caution": "Some of these results are doubtful; see the notes after them.", "structure": {"cell": {"a": 3.187, "b": 10.78, "c": 7.706}, "sites": [["Sr", "4c", 0, 0.2562, 0.25], ["Sn", "4a", 0, 0, 0], ["O", "4c", 0, 0.9337, 0.25], ["O", "8f", 0, 0.3748, 0.5489]], "relaxed_in": "r²SCAN", "starting_structure": "a calculated one from the Alexandria database"}, "values": {"host_band_gap_eV": 4.13, "stable_charges": null, "transition_levels": [{"charges": "+1/0", "above_valence_band_eV": null, "below_conduction_band_eV": null}, {"charges": "0/-1", "above_valence_band_eV": 2.71, "below_conduction_band_eV": 1.42}]}, "ground_state": {"method": "r²SCAN", "program": "our DFT code", "energy_above_hull_meV_per_atom": 68, "magnetic_order": "none"}, "notes_on_the_results": {"notes": ["Charges from +1 to −1 were calculated, in a supercell of 50 atoms whose images lie 9.5 Å apart. There, at one mean-value k-point, away from Γ, VASP relaxed ten defect structures with PBEsol, and then, with r²SCAN, the best at each charge that the defect held. A relaxation stops, often at its first step in the second functional, once it is predicted to gain under 4 meV more in the first or 8 meV in the second, and that gain is counted. One that runs out of steps may have up to 50 meV left. The size correction (after Kumagai and Oba) uses a static permittivity of 11.0 to 13.3 by axis. Of two sites it is on the one that is lowest at a charge of −1, by 0.30 eV in PBEsol. Its other charges were started only there, and on another site its levels may differ.", "The study in r²SCAN has these doubts. At a charge of +1, but for the move of the valence-band top to HSE06's, holes are bound hardly more deeply than in the perfect crystal, if at all, and may lie on the host. So that charge isn't counted. Whether a charge more positive than 0 is stable isn't known, since that turns on an energy that this method can't give. The hybrid ran only on its structures, so a level beside a charge of +1 isn't settled here either.", "As the Fermi level rises through the gap, the defect's charge seems to go from +1 to 0, then −1. (+1/0) isn't settled, and came out 0.00 eV above the valence-band top and 4.12 eV below the conduction-band bottom. (0/−1) lies 2.71 eV above the valence-band top and 1.42 eV below the conduction-band bottom.", "Counting from the valence-band top, the study from r²SCAN's energies, in the same gap, has (+1/0) at 0.34 eV; (0/−1) at 2.78 eV. Not all of that study's levels are settled.", "At a charge of −1, it has 2 Sn at 2.09 Å and 3 Sr at 2.58 Å, where O had 2 Sn at 2.12 Å and 3 Sr at 2.63 Å. At a charge of 0, with one unpaired electron and 81% of the atoms' spin on one N, it has 2 Sn at 2.15 Å and 3 Sr at 2.62 to 2.80 Å, where O had 2 Sn at 2.12 Å and 3 Sr at 2.63 Å. At a charge of +1, it has 2 Sn at 2.19 Å and 3 Sr at 2.63 to 2.99 Å, where O had 2 Sn at 2.12 Å and 3 Sr at 2.63 Å.", "HSE06 often makes so wide a gap too narrow, by a few tenths of an eV or, in the widest, by over 2 eV, so levels may lie further from one edge or both than is given, and one just inside the true gap may be missed.", "The remaining notes are on the crystal's structure and ground state.", "The crystal lies 68 meV per atom above another structure of this formula, a measured one (COD 9014162) in space group Pnma."], "on_the_method": {"known_error": "Only two deep acceptors' levels were checked, which were 0.06 and 0.13 eV deeper than measured."}}, "run_times": {"this_property": ["Our DFT code, r²SCAN single point (10 atoms, 80 k-points): 4 s on 4 vCPUs (AMD EPYC).", "Our DFT code, HSE06 single point with band energies (10 atoms, 48 k-points, bands at 1 k-point): 31 s on 16 vCPUs (Intel Xeon).", "Our DFT code, r²SCAN single point with band energies (10 atoms, 144 k-points, bands at 4 k-points): 9 s on 4 vCPUs (Intel Xeon).", "Our DFT code, r²SCAN DFPT Γ-point phonons, permittivity and Born charges with their ground state (10 atoms, 80 k-points, further k-points of its own for the field's response): 31 s on 16 vCPUs (Intel Xeon).", "pydefect, finite-size charge corrections, 11 runs: 1 to 2 s each on 4 vCPUs (AMD EPYC), summing to 21 s.", "Its runs, timed or not, include those on the perfect crystal, and the semilocal search for the defect's structures."]}}